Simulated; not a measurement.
{"property": "capture of carriers at a defect's level", "host": "crystalline InGaZnO₄, with Ga and Zn ordered in rows", "formula": "InGaZnO4", "space_group": "P2/m", "defect": "Li on a site of Zn next to a vacancy of Ga", "symbol": "Li_Zn–v_Ga", "level": "(+1/0)", "series": ["Capture at the levels of Li_Zn–v_Ga in crystalline InGaZnO₄, with Ga and Zn ordered in rows", "Capture at the (+1/0) level of Li_Zn in crystalline InGaZnO₄, with Ga and Zn ordered in rows, alone and with a neighbouring defect", "Capture at the (+1/0) level of v_Ga in crystalline InGaZnO₄, with Ga and Zn ordered in rows, alone and with a neighbouring defect"], "method": "Every value is calculated by DFT, and not measured, in our plane-wave PAW DFT code. Each is under its method's name: the screened hybrid HSE06; DD-r²SCAN, which is r²SCAN with a share of 1/ε∞ = 0.247 of unscreened exact exchange; the middle-range hybrid HISS; or plain r²SCAN, whose gap is too narrow. The cell has 168 sites, on r²SCAN's lattice, with one mean-value k-point and smooth cutoffs centred on 510 eV (HSE06 and HISS) and 540 eV (DD-r²SCAN and r²SCAN). Each charge's start came from a search of many sites, shapes and spins in r²SCAN and HSE06, on an earlier build. HSE06 relaxed those starts. To find two states that a downhill path joins, one charge's structure is then given the other charge and relaxed. Each method relaxed both states at those spins, and followed each along the line through the minima, with closed shells kept unpolarised. Lower electronic states were searched for at both minima's structures, and not at the other points. The points take a looser SCF tolerance than the default, which moved a test's energy by under 0.2 meV. Where the carrier leaves its orbital on the defect, the difference of the two curves is extended as a straight line. Levels have Kumagai and Oba's correction (Phys. Rev. B 89, 195205), and count from that method's own band edges. The ions beyond the cell are added, as a second vibration that a point charge displaces, to the relaxation energies, Huang–Rhys factors, light, barriers and cross-sections. Cross-sections follow Alkauskas, Yan and Van de Walle (Phys. Rev. B 90, 075202), on each method's anharmonic curves. All take HSE06's electron–phonon coupling with the bands within 26 meV of the edge, uncorrected for the cell's charge, and a point charge's Sommerfeld factor at HSE06's harmonic mean mass. That analysis is by our own code. There is no spin–orbit coupling, dispersion term, vibrational entropy or narrowing of the gap by vibrations.", "lab_check": {"result": "This kind missed most of the marks that were set before it was compared with measurements. Only its levels passed. The figures are HSE06's, mostly for Si, Ge and GaN, and no gate oxide or silicon nitride was checked.", "levels": "Passed in HSE06 and DD-r²SCAN, and missed in the other two. 55 of 57 were found, and missed by 0.13 eV on average (10% of the gap), and by up to 0.67. DD-r²SCAN's missed by 0.13, HISS's by 0.18 and r²SCAN's by 0.28. Differences within a host missed by 0.14 eV, which is 90% of their mean size, though those over 0.2 eV had the right sign in 93% of pairs. The only three in oxides (Ga₂O₃ and ZnO) were all about 0.4 eV too shallow (34 to 71% of their depth). HSE06's gaps of GaN and AlN are 8% too narrow, and the other hybrids' 5 to 16% too wide. Oxides' gaps may be further off.", "relaxation_energies": "Missed. 20 were too large by 0.17 eV on average (53% of the measured mean), as an offset and not a factor, and the other hybrids' were larger still. In GaN about 0.07 eV of that comes from how the measured ones are defined. Changes within a host were good to 28%, and those over 0.1 eV had the right sign in 96% of pairs. Ten phonon energies were 37% too low, largely as they leave out the ions beyond the cell.", "light": "Missed. All 16 energies were too low, by 0.45 eV on average (17%; DD-r²SCAN's missed by 12% and HISS's by 11%) and by up to 1.3 in ZnO, though changes over 0.2 eV within a host all had the right sign. Ten widths in GaN were within 11% on average, but their order was unreliable.", "cross_sections": "Missed badly. 30 of 44 got a value. The 16 that release under three times their relaxation energy were off by a median factor of 10, and by up to 10⁵. The other 14 were off by a median factor of about 6,000, and by up to 10¹⁰ or more, nearly all too low, as were all 7 at attractive centres.", "barriers": "Missed. The cross-sections' own had a value for only 11, which missed by 0.02 eV on average, or as much as their size. Of the 16 classical barriers on the curves, 8 were under 0.1 eV, and the rest were 0.12 to 2.3 eV. So a high barrier or a small cross-section here doesn't show that the real capture is slow."}, "known_error": "A random sample, of 69 levels of 25 defects, was repeated in HSE06 in a cell about twice as large, at one k-point. In gaps over 2 eV the levels moved by 0.3% of the gap on average, the relaxation energies by 1.5% of their mean and the barriers by 5% of theirs. In narrower gaps those were 1.3%, 7% and 27%, the last mostly in a few cases. Cross-sections typically moved under twofold, but at worst by over 10⁵ (in Ge). By the later, fuller set of those repeats, about one in nine distances between the minima, and one in seven Huang–Rhys factors, moved by 10% or more. Searching 26 crossings in all coordinates changed their barriers by about 20% of their mean, and lowered 5 by over 0.1 eV. In a small cell, VASP's HSE06 repeated 172 sums of the two relaxation energies to 0.3% of their mean in the wider gaps, and to 0.5% in the narrower. In one more it ended in another electronic state, and was 55% higher. A barrier that rests on an extended curve is rough. Searching 61 defects again, with three times the random moves, found a lower state at 7 of their 183 stable charges (4%).", "definitions": "Q is the mass-weighted distance along the straight line from the higher charge's minimum (x = 0) to the lower's (x = 1). A charge's relaxation energy is its energy at the other's structure above its own minimum. Its phonon energy is from the cell's curvature along Q about that minimum, and its Huang–Rhys factor counts the phonons in its relaxation. A barrier on the curves is the least classical energy at which the two states meet, with the carrier at its band's edge. Tunnelling or a crossing off the line can make a real activation energy far lower, and a repulsive centre's field adds to it. Marcus's is (released − λ)²/4λ, for the mean relaxation energy λ, where the two are within twofold. A capture is inverted if it releases more than the final charge's relaxation energy. Light's energies are vertical ones, between the level and that band's edge. They're given where they lie in the gap and both charges keep the carrier on the defect, and don't show that it glows. A width is at half height, for a Gaussian. It takes one vibration along the line for all those in the cell, and so is narrower than they would give wherever soft and stiff ones both take part. A cross-section is for direct capture by many phonons alone, into one final structure, and is the coefficient over √(3kT/m), with the density-of-states mass. It leaves out capture through excited or hydrogen-like states, other vibrations, Auger capture and light, so a real one can be far larger. The carrier is taken to be in its band, though many oxides trap holes by themselves. A host's atom between the sites, with an empty site beside it, has sometimes just swung aside by about 1 Å, with its bonds whole. A small v is a vacancy.", "notes_with_values_in_HSE06_unless_they_name_another_method": ["Some of these results are doubtful; see the notes after them."], "band_gap_eV": {"HSE06": 3.02, "DD-r²SCAN": 4.08, "HISS": 4.04, "r²SCAN": 1.79}, "level_above_valence_band_eV": {"HSE06": 0.88, "DD-r²SCAN": 1.55, "HISS": 1.44, "r²SCAN": 0.25}, "distance_between_the_minima_u½Å": {"HSE06": 3.3, "DD-r²SCAN": 5.02, "HISS": 4.66, "r²SCAN": 1.8}, "longest_move_of_an_atom_Å": {"HSE06": 0.22, "DD-r²SCAN": 0.42, "HISS": 0.42, "r²SCAN": 0.21}, "part_of_each_relaxation_energy_from_ions_beyond_the_cell_eV": 0.26, "states": [{"charge": 1, "net_spin_μB": 1, "structure_in_HSE06": "One Li lies on a 5-fold site of Zn, with 4 O at 1.92 to 2.30 Å. A 5-fold site of Ga is empty, 3.54 Å from the Li. Of the host's other atoms, these have drawn together: O–O from 2.91 to 1.19 Å. Of the host's other atoms, these have drawn apart: O–Zn from 1.98 to 2.69 Å.", "relaxation_energy_eV": {"HSE06": 0.77, "DD-r²SCAN": 1.05, "HISS": 1.2, "r²SCAN": 0.42}, "phonon_energy_meV": {"HSE06": 23, "DD-r²SCAN": 21, "HISS": 23, "r²SCAN": 21}, "Huang_Rhys_factor": {"HSE06": 26.0, "DD-r²SCAN": 42.0, "HISS": 45.0, "r²SCAN": 11.0}}, {"charge": 0, "net_spin_μB": 2, "structure_in_HSE06": "One Li lies on a 5-fold site of Zn, with 4 O at 1.91 to 2.28 Å. A 5-fold site of Ga is empty, 3.53 Å from the Li. Of the host's other atoms, these have drawn together: O–O from 2.91 to 1.19 Å. Of the host's other atoms, these have drawn apart: O–Zn from 1.98 to 2.67 Å.", "relaxation_energy_eV": {"HSE06": 1.13, "DD-r²SCAN": 1.36, "HISS": 1.45, "r²SCAN": 0.45}, "phonon_energy_meV": {"HSE06": 28, "DD-r²SCAN": 22, "HISS": 24, "r²SCAN": 23}, "Huang_Rhys_factor": {"HSE06": 34.0, "DD-r²SCAN": 54.0, "HISS": 53.0, "r²SCAN": 12.0}}], "electron_capture": {"reaction": "Li_Zn–v_Ga(+1) + e⁻ → Li_Zn–v_Ga(0)", "centre": "attractive", "energy_released_eV": {"HSE06": 2.14, "DD-r²SCAN": 2.53, "HISS": 2.61, "r²SCAN": 1.54}, "barrier_rests_on_an_extended_curve_in": "HSE06, DD-r²SCAN and HISS", "Marcus's_barrier_eV": {"HSE06": 0.37, "DD-r²SCAN": 0.37, "HISS": 0.31, "r²SCAN": 0.71}, "emitted_light_eV": {"HSE06": 1.01, "DD-r²SCAN": 1.17, "HISS": 1.16, "r²SCAN": 1.09}, "its_width_at_0_K_eV": {"HSE06": 0.47, "DD-r²SCAN": 0.45, "HISS": 0.47, "r²SCAN": 0.35}, "absorbed_light_that_frees_the_carrier_eV": {"HSE06": 2.91, "DD-r²SCAN": 3.58, "HISS": 3.81}, "doubts_on_the_cross_section": "With the coupling at Li_Zn–v_Ga(0) instead, HSE06 gives 1.3e-17 cm², though that coupling may be another orbital's. An attractive centre often captures much faster through its hydrogen-like states.", "direct_multiphonon_cross_section_at_300_K_cm²": {"HSE06": 4e-20}, "in_HSE06": {"coupling_eV_per_u½Å": 0.0018, "coupling_taken_at": "Li_Zn–v_Ga(+1)", "Sommerfeld_factor_at_300_K": 6.9, "coefficient_at_300_K_cm³_per_s": 9.4e-13, "cross_section_cm²": {"150 K": 7.8e-21, "450 K": 1.4e-19}, "its_activation_energy_near_300_K_eV": 0.08}}, "hole_capture": {"reaction": "Li_Zn–v_Ga(0) + h⁺ → Li_Zn–v_Ga(+1)", "centre": "neutral", "energy_released_eV": {"HSE06": 0.88, "DD-r²SCAN": 1.55, "HISS": 1.44, "r²SCAN": 0.25}, "barrier_rests_on_an_extended_curve_in": "HSE06, DD-r²SCAN and HISS", "barrier_on_the_curves_eV": {"HSE06": 0.0, "DD-r²SCAN": "0.0 to 0.2, by where the extension begins", "HISS": 0.01, "r²SCAN": 0.02}, "Marcus's_barrier_eV": {"HSE06": 0.0, "DD-r²SCAN": 0.03, "HISS": 0.0, "r²SCAN": 0.02}, "emitted_light_eV": {"HSE06": 0.11, "DD-r²SCAN": 0.5, "HISS": 0.24}, "absorbed_light_that_frees_the_carrier_eV": {"HSE06": 2.01, "DD-r²SCAN": 2.91, "HISS": 2.88, "r²SCAN": 0.7}, "direct_multiphonon_cross_section_at_300_K_cm²": {"HSE06": 8.1e-15}, "in_HSE06": {"coupling_eV_per_u½Å": 0.013, "coupling_taken_at": "Li_Zn–v_Ga(+1)", "Sommerfeld_factor_at_300_K": 1.0, "coefficient_at_300_K_cm³_per_s": 6.6e-08, "cross_section_cm²": {"150 K": 1.3e-14, "450 K": 5.8e-15}, "its_activation_energy_near_300_K_eV": -0.02}}, "agreement_between_methods": {"the_level_lies": {"in the gap's lower half": "HSE06, DD-r²SCAN, HISS and r²SCAN"}, "the_lower_barrier_on_the_curves_is": {"the hole's": "HSE06, HISS and r²SCAN"}, "the_electron's_capture_is": {"inverted": "HSE06, DD-r²SCAN, HISS and r²SCAN"}, "the_hole's_capture_is": {"inverted": "HSE06, DD-r²SCAN and HISS", "not inverted": "r²SCAN"}, "range_of_λ_among_the_hybrids_as_percent_of_its_mean": 32}, "atoms_in_HSE06": {"orbital_that_takes_the_carrier": "By Löwdin's projections at x = 0.5 and one k-point, which can make like atoms differ, it has 63% on O7 (mostly p) and 10% on O10 (mostly p), and 3% on the half of the atoms that is furthest from the defect.", "bonds_and_near_distances_that_change_most_Å_from_+1_to_0": ["O7–Zn1 2.376 → 2.041", "Ga1–O10 2.171 → 2.333", "O12–Zn1 1.978 → 2.121", "Zn2–O7 1.974 → 1.885", "Zn2–O11 2.329 → 2.416", "Ga1–O7 1.876 → 1.794", "O9–O2 3.447 → 3.508", "O7–O2 2.668 → 2.724", "O1–O9 2.744 → 2.793"], "shortest_distances_between_a_vacancy's_neighbours_Å": ["O–O 1.19 → 1.19 (2.91 in the perfect crystal)", "O–O 2.67 → 2.72 (2.85 in the perfect crystal)", "O–O 2.73 → 2.74 (2.85 in the perfect crystal)", "O–O 2.74 → 2.79 (2.61 in the perfect crystal)", "O–O 2.83 → 2.86 (3.22 in the perfect crystal)", "O–O 2.94 → 2.95 (3.22 in the perfect crystal)"], "columns": "atom | place at x = 0, in Å from the defect's middle | move to x = 1, in Å | moments at x = 0 and 1, in μB | Bader charges likewise", "nearest_atoms": ["Li1 | 0.83 1.56 0.07 | -0.02 -0.01 -0.03 | 0.01 0.01 | 0.90 0.90", "O1 | 0.07 -0.94 0.18 | 0.02 -0.01 -0.03 | 0.95 0.94 | -0.02 -0.03", "O2 | -0.58 -1.38 1.07 | 0.02 0.00 -0.03 | 0.91 0.92 | -0.07 -0.07", "O3 | -0.90 2.27 -0.37 | -0.03 -0.04 -0.01 | 0.00 0.00 | -1.37 -1.38", "O4 | 2.56 2.34 -0.24 | 0.00 0.00 0.00 | 0.00 0.00 | -1.38 -1.38", "O5 | 0.88 1.26 1.99 | 0.00 0.00 -0.01 | 0.00 0.00 | -1.33 -1.33", "O6 | -0.80 -3.69 -0.37 | 0.00 -0.02 -0.02 | 0.01 0.01 | -1.30 -1.30", "O7 | -2.67 -0.41 -0.28 | 0.00 -0.03 -0.12 | -0.76 0.01 | -0.81 -1.31", "O8 | 0.76 1.16 -2.20 | 0.01 0.01 0.00 | 0.00 0.00 | -1.35 -1.35", "O9 | -0.77 -1.49 -2.37 | 0.04 -0.02 -0.09 | 0.02 0.02 | -1.30 -1.31", "Zn1 | -2.48 -0.67 -2.63 | 0.01 0.03 0.21 | -0.03 0.00 | 1.36 1.37", "Ga1 | -2.51 1.44 -0.04 | -0.01 -0.13 -0.02 | -0.01 0.00 | 1.99 1.97", "Zn2 | -4.20 -1.63 0.01 | 0.08 0.05 0.00 | -0.02 0.00 | 1.37 1.35", "O10 | -2.48 1.26 -2.20 | 0.02 0.10 -0.19 | -0.08 0.00 | -1.30 -1.35", "O11 | -4.21 -1.64 -2.32 | -0.05 -0.03 -0.08 | -0.01 0.00 | -1.33 -1.34", "O12 | -2.56 -0.66 -4.61 | -0.01 -0.01 0.07 | 0.00 0.00 | -1.30 -1.29"]}, "curves_in_HSE06": {"columns": "x | Q in u½Å | the cell's energy in eV above its own minimum, of Li_Zn–v_Ga(+1) | of Li_Zn–v_Ga(0). Brackets mark a point that the curve leaves out, as one charge's electrons are changing their state there or before it, and a dash one that wasn't obtained.", "points": ["-1.80 | -5.94 | 2.610 | (5.128)", "-1.35 | -4.44 | 1.411 | (3.795)", "-0.90 | -2.98 | 0.614 | (2.679)", "-0.47 | -1.54 | 0.157 | 1.716", "0.00 | 0.00 | 0.000 | 0.868", "0.25 | 0.82 | 0.041 | 0.510", "0.50 | 1.65 | 0.157 | 0.237", "0.75 | 2.47 | 0.329 | 0.062", "1.00 | 3.30 | (0.511) | 0.000", "1.38 | 4.55 | (0.785) | 0.165", "1.71 | 5.64 | – | 0.636", "2.02 | 6.66 | – | 1.446", "2.31 | 7.62 | – | 2.660"]}, "host_crystal": {"primitive_cell_Å": ["6.6346 0.0248 0.0275", "-1.6479 2.8543 0.0000", "1.6985 0.9806 8.6074"], "supercell_matrix": [[-2, -3, 1], [0, 3, -1], [-1, -3, -1]], "nearest_image_Å": 13.2, "means_over_directions_in_r²SCAN": {"optical_permittivity": 4.05, "static_permittivity": 11.9, "mean_longitudinal_optical_phonon_meV": 70}, "masses_of_one_band_and_valley_in_HSE06": {"electron": {"density_of_states": 0.25, "harmonic_mean": 0.25}, "hole": {"density_of_states": 2.1, "harmonic_mean": 1.7}}}, "notes_on_the_results": {"notes_with_values_in_HSE06_unless_they_name_another_method": ["In the search for starts Li_Zn–v_Ga(+1) had another spin within 0.1 eV, so its spin is undecided.", "In r²SCAN the search's lowest Li_Zn–v_Ga(+1) had a net spin of 3 μB, but that method's values here are at HSE06's spin.", "Li_Zn–v_Ga(+1) has opposed moments, and may be a broken-symmetry stand-in for its true spin state.", "The search for starts, in HSE06 or r²SCAN, met a state a little under its own lowest Li_Zn–v_Ga(0), at this charge or another, in which the host had rearranged further or another defect had formed. That state wasn't taken as a start.", "In HSE06, DD-r²SCAN, HISS and r²SCAN Li_Zn–v_Ga(0) changes its electronic state on the way to the conduction band, probably as its remaining hole hops to the carrier's atom. Its curve is extended from before that change.", "In HSE06 and DD-r²SCAN the carrier changes its orbital on the defect between the minima. The curves keep to one orbital, so barriers beyond that change are less sure.", "In DD-r²SCAN, HISS and r²SCAN an atom ended over 0.25 Å from its start, so the values are for another structure than HSE06's.", "In HISS the curves leave out one or more points at or between the minima, from where the energy or slope breaks from their trend, so barriers beyond that are less sure."]}, "run_times": ["HSE06 relaxation and search for lower electronic states in our DFT code, 3 runs (167 atoms): 31 to 55 s each on one H100.", "HSE06 in our DFT code: both charges' relaxations, the points of both curves, and the searches for lower electronic states (167 atoms): 270 s on one H100.", "HSE06 relaxation of the perfect supercell, and band edges in the primitive cell, in our DFT code (168 atoms): 20 s on one H200.", "HSE06 electron–phonon couplings with the band edges in our DFT code (167 atoms): 206 s on one H100.", "DD-r²SCAN in our DFT code: both charges' relaxations, the points of both curves, and the searches for lower electronic states (167 atoms): 451 s on one H100.", "DD-r²SCAN relaxation of the perfect supercell, and band edges in the primitive cell, in our DFT code (168 atoms): 27 s on one H200.", "HISS in our DFT code: both charges' relaxations, the points of both curves, and the searches for lower electronic states (167 atoms): 434 s on one H100.", "HISS relaxation of the perfect supercell, and band edges in the primitive cell, in our DFT code (168 atoms): 41 s on one H200.", "r²SCAN in our DFT code: both charges' relaxations, the points of both curves, and the searches for lower electronic states (167 atoms): 1,673 s on 32 vCPUs (AMD EPYC 9755).", "r²SCAN relaxation of the perfect supercell, and band edges in the primitive cell, in our DFT code (168 atoms): 18 s on 32 vCPUs (AMD EPYC)."]}